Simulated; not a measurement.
{"formula": "Zr4MoPd3", "space_group": "P4/mmm", "property": "relaxed structure and formation energy", "method": {"name": "r²SCAN", "program": "dft", "known_error": "On alloys and other crystals with few anions or none in our tests, it missed measured formation enthalpies by 0.05 eV per atom and volumes by 1.5% on average. Its competing phases and elements may have used any of our builds. Put on one zero, their energies agreed within 0.13 meV per atom in nine of ten, but about one magnetic run in fifty ended in another state."}, "notes": ["A learned potential took the relaxation's first steps, and DFT finished it. No distortion of lower symmetry was looked for, except any that an order of spins or orbitals brings, so the crystal may be unstable against one.", "The hull is built from a list of measured and predicted phases of these elements, in the same method. Most of those were relaxed by a learned potential and then loosely by DFT, which in a few left the potential's cell as it was.", "In our tests the cohesive energies of 22 transition metals missed by 0.4 eV per atom on average, and a compound carries its elements' errors in proportion.", "The states at the Fermi level are averaged over about 0.1 eV.", "A label such as Zr1 counts that element's sites, in the structure's order.", "The formation energy is relative to ω-Zr (lower in r²SCAN than its usual form), bcc Mo and fcc Pd (ferromagnetic in r²SCAN, unlike the real metal; the moments lower that metal by about 10 meV per Pd atom).", "Our list of phases has no other structure of this formula, so none was compared."], "values": {"formation_energy_eV_per_atom": -0.48, "energy_above_hull_meV_per_atom": 64, "cohesive_energy_eV_per_atom": 5.57, "band_gap_eV": 0.0, "states_at_fermi_level_per_eV_per_atom": 0.95, "unenhanced_sommerfeld_coefficient_mJ_per_K2_per_mol_of_atoms": 2.24, "density_g_per_cm3": 8.72, "volume_Å3_per_atom": 18.58, "magnetic_order": "none", "dimensions_of_bonding": 3, "is_polar": false, "nearest_neighbours_Å": {"Zr–Mo": 2.84, "Zr–Pd": 2.89}, "neighbours": {"Zr1": "4 Mo at 2.84 Å, 4 Pd at 2.92 Å and 6 Zr (1 at 3.21, 4 at 3.32 and 1 at 3.45 Å)", "Zr2": "8 Pd (4 at 2.89 and 4 at 2.90 Å) and 6 Zr (4 at 3.32, 1 at 3.39 and 1 at 3.45 Å)", "Mo": "8 Zr at 2.84 Å, 4 Mo at 3.32 Å and 2 Pd at 3.35 Å", "Pd1": "8 Zr at 2.89 Å and 6 Pd (4 at 3.32 and 2 at 3.40 Å)", "Pd2": "8 Zr (4 at 2.90 and 4 at 2.92 Å), 5 Pd (4 at 3.32 and 1 at 3.40 Å) and 1 Mo at 3.35 Å"}, "lowest_mixture_of_other_formulas": [{"formula": "ZrPd", "space_group": "Cmcm", "share_of_atoms": 0.5, "formation_energy_eV_per_atom": -0.68, "structure_is_from": "the Materials Project"}, {"formula": "Zr2MoPd", "space_group": "P4/mmm", "share_of_atoms": 0.5, "formation_energy_eV_per_atom": -0.408, "structure_is_from": "OQMD"}], "energy_above_that_mixture_meV_per_atom": 64}, "structure": {"cell": {"a": 3.318, "c": 13.503}, "sites": [["Zr", "2g", 0, 0, 0.1188], ["Zr", "2g", 0, 0, 0.3744], ["Mo", "1c", 0.5, 0.5, 0], ["Pd", "1d", 0.5, 0.5, 0.5], ["Pd", "2h", 0.5, 0.5, 0.2482]], "relaxed_in": "r²SCAN", "before_relaxation": {"source": "a calculated one from the Alexandria database", "space_group": "P4/mmm", "cell": {"a": 3.354, "c": 13.409}, "sites": [["Zr", "2g", 0, 0, 0.1192], ["Zr", "2g", 0, 0, 0.3758], ["Mo", "1c", 0.5, 0.5, 0], ["Pd", "1d", 0.5, 0.5, 0.5], ["Pd", "2h", 0.5, 0.5, 0.2488]]}}, "notes_on_the_results": {"notes": ["No lower state came from starting with parallel or opposed spins. The first, coarse run had moments, which died in the relaxation."]}, "run_times": {"relaxation_and_ground_state": ["The learned potential PET-MAD, first guess at the structure, which DFT may not use (8 atoms): 11 s on 4 vCPUs (AMD EPYC).", "r²SCAN single point, 19 runs: from 10 s (8 atoms, 64 k-points, spin-polarised) to 40 s (16 atoms, 128 k-points, spin-polarised, light settings) on 4 vCPUs (AMD EPYC), summing to 7.0 min.", "r²SCAN single point (16 atoms, 128 k-points, spin-polarised, light settings): 19 s on 16 vCPUs (AMD EPYC).", "r²SCAN relaxation, 3 runs (8 atoms): from 12 s (576 k-points, 5 steps) to 17 s (256 k-points, spin-polarised, 7 steps) on 16 vCPUs (AMD EPYC), summing to 45 s.", "r²SCAN single point with band energies (8 atoms, 288 k-points, bands at 162 k-points): 24 s on 4 vCPUs (AMD EPYC).", "Together these used 47 vCPU-minutes."]}}